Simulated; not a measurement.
{"formula": "Sc5Ru6Sb", "space_group": "Immm", "property": "optical response and colour of a metal", "method": {"name": "r²SCAN", "program": "dft", "known_error": "In our tests on 21 metals, its reflectance near 633 nm missed the measured one by 4 percentage points in the median, but by 19 to 28 in copper, TiN and AuAl₂, and in an earlier test by 38 in VN."}, "notes": ["The spectrum is that of independent particles, without local fields or spin–orbit coupling. The free electrons' damping isn't calculated, but taken as 0.1 eV. The transitions between bands are smeared by 0.1 eV, and their lifetimes, which would smooth peaks and dips, are left out.", "A reflectance is a flat surface's at normal incidence, and the colour is that of its mirror reflection in daylight. They and ε are means over polarisations. The film is free-standing and has that mean ε, and the sunlight is AM1.5G. The sphere is far smaller than the wavelength, and a value for a range is a mean over photon energy. The dip is the lowest clear local minimum from 390 to 750 nm, and its place is only rough.", "The lowest plasmon is taken as the first energy at which ε₁ rises through zero with an ε₂ under 2, or under 5 if that zero is sharp. The strongest peak of energy loss can lie far higher. Over 8 eV ε₁ often grazes zero, so the plasmon can be many eV wide, and another zero could have counted. Its energy hasn't been tested against measurement."], "structure": {"cell": {"a": 4.505, "b": 6.4, "c": 13.509}, "sites": [["Sc", "2a", 0, 0, 0], ["Sc", "4i", 0, 0, 0.3365], ["Sc", "4j", 0.5, 0, 0.1683], ["Ru", "4h", 0, 0.2484, 0.5], ["Ru", "8l", 0, 0.2509, 0.165], ["Sb", "2d", 0.5, 0, 0.5]], "relaxed_in": "r²SCAN", "starting_structure": "a guess, made by putting other elements into another crystal's structure, and relaxing or resizing it with learned potentials"}, "values": {"unscreened_plasma_energy_of_free_electrons_eV": 4.01, "least_unscreened_plasma_energy_over_polarisations_eV": 3.3, "polarisation_of_plasmon_and_onset": "along b", "lowest_plasmon_eV": 12.57, "interband_onset_eV": null, "reflectance_percent": {"450 nm": 43, "550 nm": 44, "633 nm": 41, "650 nm": 40}, "permittivity_at_633_nm": {"ε1": 8.1, "ε2": 14}, "dip_in_reflectance": {"wavelength_nm": 720, "reflectance_percent": 36}, "interband_ε2": {"0.5 eV": 104, "0.75 eV": 62, "1 eV": 29, "1.25 eV": 14, "1.5 eV": 8.6, "2 eV": 14, "3 eV": 15, "5 eV": 15}, "colour_CIELAB": {"L*": 72, "a*": -1, "b*": 0, "C*": 1}, "sunlight_absorbed_by_an_opaque_piece_percent": 45, "daylight_through_a_10_nm_film_percent": 29, "width_of_hyperbolic_range_eV": 0.0, "absorption_of_a_small_sphere_in_water_um2_per_um3": {"400 to 700 nm": 12, "700 to 1350 nm": 8.9}, "mean_interband_ε2_from_800_to_2500_nm": 39}, "ground_state": {"method": "r²SCAN", "program": "dft", "energy_above_hull_meV_per_atom": 0, "magnetic_order": "none"}, "notes_on_the_results": {"notes": ["The free electrons' plasma energy is 4.01 eV (3.4 along a, 5.1 along b and 3.3 along c). The plasmon is given for light polarised along b, where the crystal conducts best. That polarisation's ε₁ first rises through zero at 1.46 eV, but with an ε₂ of 7.7 that is too damped to count as a plasmon. The lowest zero that is sharp, or has little loss, is the plasmon at 12.57 eV.", "Up to 8 eV, the mean ε₂ of the transitions between bands has a local peak of 20 at 4.6 eV. For light polarised along b, the ε₂ of the transitions between bands is already over 1 at 0.3 eV, the lowest energy that is looked at, so no onset is given. A clear window, in which it stays under 1 just above the plasmon, is looked for only where the plasmon lies under 5 eV.", "At 633 nm, depending on the polarisation, it reflects 40% along a, 47% along b and 37% along c, a contrast of 10 points.", "Between 0.5 and 5 eV, a small sphere of it in water absorbs with its most prominent peak at 1.60 eV, where its cross-section for each volume is 16 μm² per μm³ and ε is −3.8 + 8.3i for the polarisation that absorbs most. By 5 eV that cross-section has risen further, to 35. The sphere's plasmon needs ε₁ near −3.5 and a small ε₂.", "From 1.47 eV to 1.69 eV, ε₁ is negative for one polarisation and positive for another, and that is the widest of several such stretches. But to count as hyperbolic it has to be larger in size than ε₂ in both, and no such range is 0.05 eV wide. Within that stretch it comes nearest at 1.57 eV, where ε is −3.0 + 9.0i along a, 4.4 + 8.0i along b and −5.1 + 8.7i along c."]}, "run_times": {"this_property": ["r²SCAN single point with independent-particle optics (12 atoms, 320 k-points, 160-point k-mesh for the optics, 199 bands, k·p interpolation between the k-points): 3.1 min on 4 vCPUs (AMD EPYC)."]}}